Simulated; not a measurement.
{"material": "amorphous BGaO₃ on GaN", "family": "amorphous insulators on GaN and silicon carbide", "design": {"channel": "GaN", "host": "B", "guest": "Ga", "share": 0.5, "nitrogen": 0}, "what": "one periodic stack of amorphous BGaO₃ and GaN(0001), with two interfaces", "formula": "Ga147B27H18N120O90", "method": "Quenched from the melt with the learned potential PET-MAD, and partly relaxed in r²SCAN with the channel's inner planes held. The barriers use this stack's line-up, HSE06 edges for the channel, and dielectric-dependent PBE0 edges for the vibrating glass. The channel is two mirrored halves, whose backs are capped with hydrogen and face each other across a gap.", "check_against_measurements": {"summary": "Barriers for holes were compared with 18 photoemission values from three groups, mostly of simple oxides on GaN. A change of insulator within one group's values was 0.63 eV off, against 1.03 eV for predicting no change, but among the metal oxides alone it was hardly better than predicting no change. Barriers for electrons failed the same check (1.6 eV off, no better than no change), and oxynitrides, the interface's own dipole and the other properties are unchecked.", "properties": {"barrier for holes": {"bar": "missed, with an error in a change of 0.63 eV, where 0.5 was allowed and predicting no change gives 1.03", "least_change_taken_as_resolved": "0.65 eV"}}, "failed": {"barrier for electrons": "an error in a change of 1.63 eV, against a bar of 0.50 and 1.60 for predicting no change"}}, "known_limit": "Against 12 measured cases on GaN and SiC, ten of this method's conduction edges were within about 0.8 eV, as often high as low. MgO's was about 3 eV too low, and that of an oxide of Al and Ti 1.5 eV too high. So a change in the barrier for electrons between insulators was no better than predicting none.", "caveats": ["By our own rule, a cell is partly crystallised if its cations' strongest Bragg peak is over half a perfect crystal's. Glassy ones have 0.15 to 0.4 of it, and some lie between.", "The hybrid's gaps of these glasses can miss those of real films by about 2 eV either way. Silica's is 9.9 eV against a measured 8.9 (Afanas'ev and Stesmans, 2000), and MgO's barriers on GaN are 2.3 eV for holes and 0.1 for electrons, against a measured 1.2 and 2.8 (Supardan and colleagues, 2019)."], "against_photoemission": "This very pair wasn't compared. In the check's Ga₂O₃ on GaN, the insulator's conduction edge over the channel's valence edge is 0.38 eV below one group's measured value, and the barrier for holes is within 0.1 eV of one group's measured value. This design may miss by another amount.", "quench_ps": 13.8, "partly_crystallised": false, "strongest_bragg_peak_of_the_cations": 0.143, "barriers_ev": {"electrons": 2.722, "holes": 1.065}, "r2scan_gap_at_one_k_point_ev": 1.059, "largest_force_left_ev_angstrom": 0.145, "structure_from_learned_potential": {"lattice_angstrom": [[9.567, 5.524, 0.0], [-9.567, 5.524, 0.0], [0.0, 0.0, 48.552]], "sites_fractional": [["Ga", 0.9791, 0.4806, 0.5761], ["Ga", 0.1777, 0.8262, 0.577], ["Ga", 0.9974, 0.9871, 0.5769], ["Ga", 0.1623, 0.3263, 0.5729], ["Ga", 0.3165, 0.6559, 0.5796], ["Ga", 0.3329, 0.1675, 0.5768], ["Ga", 0.4972, 0.4971, 0.5766], ["Ga", 0.6646, 0.8309, 0.5785], ["Ga", 0.4854, 0.997, 0.5813], ["Ga", 0.6627, 0.3132, 0.5802], ["Ga", 0.8358, 0.6629, 0.578], ["Ga", 0.829, 0.1525, 0.5767], ["N", 0.1507, 0.6491, 0.5642], ["N", 0.329, 0.0006, 0.5639], ["N", 0.1621, 0.1572, 0.5641], ["N", 0.3311, 0.4978, 0.5641], ["N", 0.4943, 0.8271, 0.5673], ["N", 0.5017, 0.3323, 0.5651], ["N", 0.6677, 0.666, 0.566], ["N", 0.8326, 0.9882, 0.5637], ["N", 0.663, 0.1519, 0.5644], ["N", 0.8189, 0.4926, 0.564], ["N", 0.0062, 0.8248, 0.5648], ["N", 0.9925, 0.3225, 0.5633], ["Ga", 0.1647, 0.6644, 0.5242], ["Ga", 0.3337, 0.0003, 0.5241], ["Ga", 0.1663, 0.1643, 0.5238], ["Ga", 0.3341, 0.5013, 0.524], ["Ga", 0.4996, 0.8334, 0.5258], ["Ga", 0.5014, 0.3335, 0.5248], ["Ga", 0.6675, 0.6674, 0.5249], ["Ga", 0.8331, 0.9985, 0.524], ["Ga", 0.6657, 0.1649, 0.5248], ["Ga", 0.8307, 0.499, 0.5243], ["Ga", 0.0012, 0.8319, 0.5245], ["Ga", 0.9981, 0.332, 0.5235], ["N", 0.0, 0.5, 0.5112], ["N", 0.1667, 0.8333, 0.5112], ["N", 0.0, 0.0, 0.5112], ["N", 0.1667, 0.3333, 0.5112], ["N", 0.3333, 0.6667, 0.5112], ["N", 0.3333, 0.1667, 0.5112], ["N", 0.5, 0.5, 0.5112], ["N", 0.6667, 0.8333, 0.5112], ["N", 0.5, 0.0, 0.5112], ["N", 0.6667, 0.3333, 0.5112], ["N", 0.8333, 0.6667, 0.5112], ["N", 0.8333, 0.1667, 0.5112], ["Ga", 0.0, 0.5, 0.4709], ["Ga", 0.1667, 0.8333, 0.4709], ["Ga", 0.0, 0.0, 0.4709], ["Ga", 0.1667, 0.3333, 0.4709], ["Ga", 0.3333, 0.6667, 0.4709], ["Ga", 0.3333, 0.1667, 0.4709], ["Ga", 0.5, 0.5, 0.4709], ["Ga", 0.6667, 0.8333, 0.4709], ["Ga", 0.5, 0.0, 0.4709], ["Ga", 0.6667, 0.3333, 0.4709], ["Ga", 0.8333, 0.6667, 0.4709], ["Ga", 0.8333, 0.1667, 0.4709], ["N", 0.1667, 0.6667, 0.4577], ["N", 0.3333, 1.0, 0.4577], ["N", 0.1667, 0.1667, 0.4577], ["N", 0.3333, 0.5, 0.4577], ["N", 0.5, 0.8333, 0.4577], ["N", 0.5, 0.3333, 0.4577], ["N", 0.6667, 0.6667, 0.4577], ["N", 0.8333, 1.0, 0.4577], ["N", 0.6667, 0.1667, 0.4577], ["N", 0.8333, 0.5, 0.4577], ["N", 0.0, 0.8333, 0.4577], ["N", 1.0, 0.3333, 0.4577], ["Ga", 0.1667, 0.6667, 0.4174], ["Ga", 0.3333, 1.0, 0.4174], ["Ga", 0.1667, 0.1667, 0.4174], ["Ga", 0.3333, 0.5, 0.4174], ["Ga", 0.5, 0.8333, 0.4174], ["Ga", 0.5, 0.3333, 0.4174], ["Ga", 0.6667, 0.6667, 0.4174], ["Ga", 0.8333, 1.0, 0.4174], ["Ga", 0.6667, 0.1667, 0.4174], ["Ga", 0.8333, 0.5, 0.4174], ["Ga", 0.0, 0.8333, 0.4174], ["Ga", 1.0, 0.3333, 0.4174], ["N", 0.0, 0.5, 0.4042], ["N", 0.1667, 0.8333, 0.4042], ["N", 0.0, 0.0, 0.4042], ["N", 0.1667, 0.3333, 0.4042], ["N", 0.3333, 0.6667, 0.4042], ["N", 0.3333, 0.1667, 0.4042], ["N", 0.5, 0.5, 0.4042], ["N", 0.6667, 0.8333, 0.4042], ["N", 0.5, 0.0, 0.4042], ["N", 0.6667, 0.3333, 0.4042], ["N", 0.8333, 0.6667, 0.4042], ["N", 0.8333, 0.1667, 0.4042], ["Ga", 0.0, 0.5, 0.3639], ["Ga", 0.1667, 0.8333, 0.3639], ["Ga", 0.0, 0.0, 0.3639], ["Ga", 0.1667, 0.3333, 0.3639], ["Ga", 0.3333, 0.6667, 0.3639], ["Ga", 0.3333, 0.1667, 0.3639], ["Ga", 0.5, 0.5, 0.3639], ["Ga", 0.6667, 0.8333, 0.3639], ["Ga", 0.5, 0.0, 0.3639], ["Ga", 0.6667, 0.3333, 0.3639], ["Ga", 0.8333, 0.6667, 0.3639], ["Ga", 0.8333, 0.1667, 0.3639], ["N", 0.1667, 0.6667, 0.3507], ["N", 0.3333, 1.0, 0.3507], ["N", 0.1667, 0.1667, 0.3507], ["N", 0.3333, 0.5, 0.3507], ["N", 0.5, 0.8333, 0.3507], ["N", 0.5, 0.3333, 0.3507], ["N", 0.6667, 0.6667, 0.3507], ["N", 0.8333, 1.0, 0.3507], ["N", 0.6667, 0.1667, 0.3507], ["N", 0.8333, 0.5, 0.3507], ["N", 0.0, 0.8333, 0.3507], ["N", 1.0, 0.3333, 0.3507], ["H", 0.3333, 1.0, 0.3297], ["H", 0.1667, 0.1667, 0.3297], ["H", 0.3333, 0.5, 0.3297], ["H", 0.5, 0.8333, 0.3297], ["H", 0.6667, 0.6667, 0.3297], ["H", 0.6667, 0.1667, 0.3297], ["H", 0.8333, 0.5, 0.3297], ["H", 0.0, 0.8333, 0.3297], ["H", 1.0, 0.3333, 0.3297], ["Ga", 0.9904, 0.491, 0.9987], ["Ga", 0.1628, 0.8327, 0.0005], ["Ga", 0.9948, 0.9954, 0.0003], ["Ga", 0.1797, 0.3368, 0.9972], ["Ga", 0.3309, 0.6639, 0.0035], ["Ga", 0.3288, 0.1665, 0.9998], ["Ga", 0.4897, 0.4869, 0.9976], ["Ga", 0.6665, 0.8329, 0.0075], ["Ga", 0.5017, 0.0022, 0.0013], ["Ga", 0.6698, 0.352, 0.0009], ["Ga", 0.8288, 0.6543, 0.9968], ["Ga", 0.8355, 0.173, 0.0011], ["N", 0.1609, 0.6632, 0.012], ["N", 0.3326, 0.9994, 0.0127], ["N", 0.1621, 0.163, 0.0127], ["N", 0.3345, 0.504, 0.0156], ["N", 0.4996, 0.8354, 0.014], ["N", 0.4933, 0.3275, 0.0141], ["N", 0.6621, 0.6626, 0.0107], ["N", 0.8305, 0.0023, 0.0147], ["N", 0.668, 0.1753, 0.0115], ["N", 0.8392, 0.5043, 0.0158], ["N", 0.9929, 0.8292, 0.0124], ["N", 0.0079, 0.3335, 0.0121], ["Ga", 0.1642, 0.6653, 0.053], ["Ga", 0.3327, 0.0005, 0.0533], ["Ga", 0.1665, 0.1673, 0.053], ["Ga", 0.3332, 0.4991, 0.0542], ["Ga", 0.4986, 0.8334, 0.0548], ["Ga", 0.4989, 0.3326, 0.0536], ["Ga", 0.6661, 0.6629, 0.0531], ["Ga", 0.8351, 0.002, 0.0547], ["Ga", 0.6676, 0.1691, 0.0531], ["Ga", 0.8348, 0.5011, 0.0544], ["Ga", 0.9983, 0.8322, 0.0528], ["Ga", 0.003, 0.3348, 0.0527], ["N", 0.0, 0.5, 0.0667], ["N", 0.1667, 0.8333, 0.0667], ["N", 0.0, 0.0, 0.0667], ["N", 0.1667, 0.3333, 0.0667], ["N", 0.3333, 0.6667, 0.0667], ["N", 0.3333, 0.1667, 0.0667], ["N", 0.5, 0.5, 0.0667], ["N", 0.6667, 0.8333, 0.0667], ["N", 0.5, 0.0, 0.0667], ["N", 0.6667, 0.3333, 0.0667], ["N", 0.8333, 0.6667, 0.0667], ["N", 0.8333, 0.1667, 0.0667], ["Ga", 0.0, 0.5, 0.107], ["Ga", 0.1667, 0.8333, 0.107], ["Ga", 0.0, 0.0, 0.107], ["Ga", 0.1667, 0.3333, 0.107], ["Ga", 0.3333, 0.6667, 0.107], ["Ga", 0.3333, 0.1667, 0.107], ["Ga", 0.5, 0.5, 0.107], ["Ga", 0.6667, 0.8333, 0.107], ["Ga", 0.5, 0.0, 0.107], ["Ga", 0.6667, 0.3333, 0.107], ["Ga", 0.8333, 0.6667, 0.107], ["Ga", 0.8333, 0.1667, 0.107], ["N", 0.1667, 0.6667, 0.1202], ["N", 0.3333, 1.0, 0.1202], ["N", 0.1667, 0.1667, 0.1202], ["N", 0.3333, 0.5, 0.1202], ["N", 0.5, 0.8333, 0.1202], ["N", 0.5, 0.3333, 0.1202], ["N", 0.6667, 0.6667, 0.1202], ["N", 0.8333, 1.0, 0.1202], ["N", 0.6667, 0.1667, 0.1202], ["N", 0.8333, 0.5, 0.1202], ["N", 0.0, 0.8333, 0.1202], ["N", 1.0, 0.3333, 0.1202], ["Ga", 0.1667, 0.6667, 0.1605], ["Ga", 0.3333, 1.0, 0.1605], ["Ga", 0.1667, 0.1667, 0.1605], ["Ga", 0.3333, 0.5, 0.1605], ["Ga", 0.5, 0.8333, 0.1605], ["Ga", 0.5, 0.3333, 0.1605], ["Ga", 0.6667, 0.6667, 0.1605], ["Ga", 0.8333, 1.0, 0.1605], ["Ga", 0.6667, 0.1667, 0.1605], ["Ga", 0.8333, 0.5, 0.1605], ["Ga", 0.0, 0.8333, 0.1605], ["Ga", 1.0, 0.3333, 0.1605], ["N", 0.0, 0.5, 0.1737], ["N", 0.1667, 0.8333, 0.1737], ["N", 0.0, 0.0, 0.1737], ["N", 0.1667, 0.3333, 0.1737], ["N", 0.3333, 0.6667, 0.1737], ["N", 0.3333, 0.1667, 0.1737], ["N", 0.5, 0.5, 0.1737], ["N", 0.6667, 0.8333, 0.1737], ["N", 0.5, 0.0, 0.1737], ["N", 0.6667, 0.3333, 0.1737], ["N", 0.8333, 0.6667, 0.1737], ["N", 0.8333, 0.1667, 0.1737], ["Ga", 0.0, 0.5, 0.214], ["Ga", 0.1667, 0.8333, 0.214], ["Ga", 0.0, 0.0, 0.214], ["Ga", 0.1667, 0.3333, 0.214], ["Ga", 0.3333, 0.6667, 0.214], ["Ga", 0.3333, 0.1667, 0.214], ["Ga", 0.5, 0.5, 0.214], ["Ga", 0.6667, 0.8333, 0.214], ["Ga", 0.5, 0.0, 0.214], ["Ga", 0.6667, 0.3333, 0.214], ["Ga", 0.8333, 0.6667, 0.214], ["Ga", 0.8333, 0.1667, 0.214], ["N", 0.1667, 0.6667, 0.2272], ["N", 0.3333, 1.0, 0.2272], ["N", 0.1667, 0.1667, 0.2272], ["N", 0.3333, 0.5, 0.2272], ["N", 0.5, 0.8333, 0.2272], ["N", 0.5, 0.3333, 0.2272], ["N", 0.6667, 0.6667, 0.2272], ["N", 0.8333, 1.0, 0.2272], ["N", 0.6667, 0.1667, 0.2272], ["N", 0.8333, 0.5, 0.2272], ["N", 0.0, 0.8333, 0.2272], ["N", 1.0, 0.3333, 0.2272], ["H", 0.3333, 1.0, 0.2482], ["H", 0.1667, 0.1667, 0.2482], ["H", 0.3333, 0.5, 0.2482], ["H", 0.5, 0.8333, 0.2482], ["H", 0.6667, 0.6667, 0.2482], ["H", 0.6667, 0.1667, 0.2482], ["H", 0.8333, 0.5, 0.2482], ["H", 0.0, 0.8333, 0.2482], ["H", 1.0, 0.3333, 0.2482], ["O", 0.8547, 0.3811, 0.6063], ["B", 0.2133, 0.3204, 0.7089], ["Ga", 0.3946, 0.0572, 0.9458], ["B", 0.8363, 0.909, 0.6736], ["O", 0.693, 0.7105, 0.7969], ["O", 0.1125, 0.783, 0.7361], ["O", 0.1777, 0.8476, 0.9622], ["O", 0.4858, 0.5572, 0.8217], ["B", 0.2649, 0.6528, 0.857], ["B", 0.8739, 0.334, 0.6311], ["O", 0.1814, 0.0281, 0.7025], ["O", 0.9035, 0.271, 0.8081], ["O", 0.3351, 0.0663, 0.7563], ["O", 0.1845, 0.4304, 0.7081], ["Ga", 0.3846, 0.794, 0.8037], ["B", 0.1578, 0.4218, 0.6273], ["O", 0.4924, 0.2879, 0.8204], ["O", 0.8708, 0.8145, 0.6555], ["O", 0.5058, 0.9466, 0.8279], ["O", 0.2937, 0.654, 0.8305], ["O", 0.4475, 0.7591, 0.6551], ["O", 0.5935, 0.2123, 0.9387], ["O", 0.7533, 0.8715, 0.741], ["O", 0.2621, 0.7757, 0.8676], ["Ga", 0.5932, 0.7372, 0.6505], ["O", 0.0558, 0.0349, 0.7524], ["B", 0.9563, 0.1198, 0.959], ["O", 0.7141, 0.497, 0.8285], ["O", 0.3645, 0.7683, 0.9199], ["B", 0.0604, 0.7575, 0.9471], ["O", 0.5737, 0.1309, 0.7625], ["O", 0.5052, 0.2437, 0.8966], ["B", 0.0948, 0.0729, 0.6883], ["O", 0.7004, 0.2775, 0.8229], ["Ga", 0.2934, 0.7316, 0.6376], ["O", 0.1475, 0.0823, 0.66], ["B", 0.4344, 0.0332, 0.7622], ["O", 0.2511, 0.8656, 0.8144], ["O", 0.4066, 0.7735, 0.7187], ["O", 0.907, 0.4241, 0.9651], ["O", 0.83, 0.1296, 0.9623], ["Ga", 0.7127, 0.7016, 0.7588], ["O", 0.5811, 0.4251, 0.7636], ["O", 0.2485, 0.3079, 0.8445], ["O", 0.5029, 0.9863, 0.9627], ["O", 0.4902, 0.5128, 0.6148], ["B", 0.6318, 0.3576, 0.824], ["Ga", 0.6318, 0.2713, 0.6655], ["O", 0.2949, 0.3309, 0.7816], ["O", 0.9784, 0.9482, 0.6145], ["O", 0.7207, 0.4296, 0.915], ["Ga", 0.8114, 0.4957, 0.9472], ["O", 0.6898, 0.8551, 0.6191], ["O", 0.4932, 0.7274, 0.7894], ["O", 0.0831, 0.242, 0.9585], ["O", 0.1017, 0.5502, 0.745], ["B", 0.4588, 0.2077, 0.6269], ["Ga", 0.2366, 0.8119, 0.9028], ["B", 0.6346, 0.0359, 0.884], ["O", 0.8514, 0.6616, 0.7676], ["O", 0.0136, 0.3828, 0.6396], ["O", 0.1906, 0.8374, 0.6546], ["O", 0.444, 0.1462, 0.6551], ["Ga", 0.2807, 0.0072, 0.6737], ["Ga", 0.9689, 0.5959, 0.7581], ["O", 0.3255, 0.0022, 0.9117], ["Ga", 0.2487, 0.7409, 0.746], ["B", 0.8025, 0.3847, 0.7046], ["B", 0.5591, 0.4816, 0.6335], ["B", 0.8116, 0.3189, 0.8057], ["B", 0.9099, 0.8236, 0.6273], ["O", 0.8292, 0.14, 0.7156], ["O", 0.226, 0.4061, 0.6523], ["O", 0.1405, 0.3049, 0.6106], ["B", 0.7845, 0.9957, 0.6291], ["O", 0.0704, 0.7252, 0.9207], ["O", 0.9804, 0.1068, 0.8036], ["O", 0.3229, 0.3261, 0.7216], ["O", 0.1092, 0.2039, 0.6964], ["O", 0.9801, 0.676, 0.6804], ["O", 0.6804, 0.2235, 0.7009], ["B", 0.4242, 0.1005, 0.8876], ["O", 0.6767, 0.4817, 0.9735], ["O", 0.2394, 0.5523, 0.8763], ["O", 0.5127, 0.0369, 0.8817], ["O", 0.3147, 0.8324, 0.6051], ["O", 0.0088, 0.2338, 0.7508], ["O", 0.2639, 0.3298, 0.908], ["B", 0.648, 0.0031, 0.8339], ["B", 0.7053, 0.1137, 0.707], ["B", 0.1132, 0.7672, 0.8069], ["O", 0.3306, 0.1971, 0.6166], ["O", 0.9467, 0.9949, 0.9634], ["O", 0.5478, 0.6156, 0.7377], ["B", 0.4516, 0.903, 0.7059], ["O", 0.7362, 0.4433, 0.6849], ["O", 0.1112, 0.6845, 0.7857], ["Ga", 0.6655, 0.3231, 0.7602], ["O", 0.3161, 0.1538, 0.9606], ["Ga", 0.8069, 0.6217, 0.668], ["O", 0.6931, 0.8015, 0.6846], ["O", 0.5984, 0.9745, 0.7047], ["Ga", 0.819, 0.6444, 0.8073], ["O", 0.6942, 0.0194, 0.8607], ["O", 0.1607, 0.6276, 0.6668], ["O", 0.3935, 0.8873, 0.7672], ["O", 0.3461, 0.6537, 0.9652], ["O", 0.7021, 0.0462, 0.9084], ["O", 0.9271, 0.6863, 0.9595], ["O", 0.8655, 0.6916, 0.6168], ["O", 0.9424, 0.9713, 0.6947], ["O", 0.7711, 0.2621, 0.6489], ["Ga", 0.9137, 0.0447, 0.7313], ["Ga", 0.1088, 0.1939, 0.7767], ["Ga", 0.3825, 0.3682, 0.8187], ["O", 0.9376, 0.4007, 0.6976], ["Ga", 0.2617, 0.2803, 0.9421], ["O", 0.526, 0.1652, 0.6071], ["B", 0.5492, 0.6617, 0.8039], ["O", 0.5691, 0.3623, 0.6344], ["O", 0.372, 0.9541, 0.699], ["O", 0.8084, 0.4196, 0.7328], ["B", 0.8781, 0.1354, 0.8092], ["Ga", 0.0157, 0.3739, 0.7307], ["O", 0.6266, 0.5805, 0.6542], ["O", 0.7416, 0.0287, 0.8137], ["Ga", 0.2052, 0.2318, 0.6379], ["O", 0.8198, 0.1075, 0.6134], ["B", 0.1024, 0.7136, 0.6686], ["B", 0.6088, 0.2998, 0.9152], ["Ga", 0.3523, 0.9491, 0.8457], ["Ga", 0.6728, 0.0962, 0.9412], ["Ga", 0.2558, 0.3963, 0.8747], ["B", 0.3543, 0.7136, 0.9427], ["O", 0.2234, 0.5599, 0.6148], ["O", 0.8252, 0.007, 0.656], ["O", 0.8262, 0.4056, 0.7835], ["O", 0.3342, 0.0734, 0.8654], ["Ga", 0.1676, 0.9685, 0.7391], ["O", 0.3436, 0.3991, 0.9712], ["Ga", 0.4266, 0.4186, 0.7512], ["Ga", 0.0948, 0.4396, 0.6757], ["Ga", 0.5905, 0.7847, 0.7192], ["O", 0.9982, 0.7555, 0.8193]]}, "structure_after_r2scan": {"lattice_angstrom": [[9.567, 5.524, 0.0], [-9.567, 5.524, 0.0], [0.0, 0.0, 48.552]], "sites_fractional": [["Ga", 0.9827, 0.4843, 0.5763], ["Ga", 0.1811, 0.8306, 0.5773], ["Ga", 0.0006, 0.9904, 0.5768], ["Ga", 0.1644, 0.3293, 0.5732], ["Ga", 0.32, 0.6574, 0.5796], ["Ga", 0.3363, 0.1716, 0.5774], ["Ga", 0.5006, 0.5004, 0.5767], ["Ga", 0.6679, 0.8342, 0.5789], ["Ga", 0.4861, 0.9991, 0.5818], ["Ga", 0.6646, 0.3158, 0.5801], ["Ga", 0.8393, 0.6664, 0.5784], ["Ga", 0.832, 0.156, 0.5767], ["N", 0.1546, 0.6529, 0.5646], ["N", 0.332, 0.0049, 0.5638], ["N", 0.165, 0.1607, 0.5643], ["N", 0.3337, 0.4995, 0.564], ["N", 0.4964, 0.8289, 0.5676], ["N", 0.5039, 0.3355, 0.5649], ["N", 0.6712, 0.6694, 0.566], ["N", 0.8351, 0.9909, 0.5636], ["N", 0.665, 0.154, 0.5646], ["N", 0.8215, 0.4952, 0.5642], ["N", 0.0091, 0.8277, 0.5647], ["N", 0.9953, 0.3257, 0.5631], ["Ga", 0.165, 0.6648, 0.5244], ["Ga", 0.334, 0.0011, 0.5242], ["Ga", 0.1666, 0.1648, 0.5241], ["Ga", 0.3344, 0.5014, 0.5241], ["Ga", 0.4999, 0.8337, 0.526], ["Ga", 0.5015, 0.3339, 0.5248], ["Ga", 0.6681, 0.668, 0.5251], ["Ga", 0.8332, 0.9987, 0.5241], ["Ga", 0.6658, 0.1649, 0.5249], ["Ga", 0.8306, 0.4994, 0.5245], ["Ga", 0.0015, 0.8322, 0.5246], ["Ga", 0.9985, 0.3323, 0.5235], ["N", 0.0, 0.5, 0.5112], ["N", 0.1667, 0.8333, 0.5112], ["N", 0.0, 0.0, 0.5112], ["N", 0.1667, 0.3333, 0.5112], ["N", 0.3333, 0.6667, 0.5112], ["N", 0.3333, 0.1667, 0.5112], ["N", 0.5, 0.5, 0.5112], ["N", 0.6667, 0.8333, 0.5112], ["N", 0.5, 0.0, 0.5112], ["N", 0.6667, 0.3333, 0.5112], ["N", 0.8333, 0.6667, 0.5112], ["N", 0.8333, 0.1667, 0.5112], ["Ga", 0.0, 0.5, 0.4709], ["Ga", 0.1667, 0.8333, 0.4709], ["Ga", 0.0, 0.0, 0.4709], ["Ga", 0.1667, 0.3333, 0.4709], ["Ga", 0.3333, 0.6667, 0.4709], ["Ga", 0.3333, 0.1667, 0.4709], ["Ga", 0.5, 0.5, 0.4709], ["Ga", 0.6667, 0.8333, 0.4709], ["Ga", 0.5, 0.0, 0.4709], ["Ga", 0.6667, 0.3333, 0.4709], ["Ga", 0.8333, 0.6667, 0.4709], ["Ga", 0.8333, 0.1667, 0.4709], ["N", 0.1667, 0.6667, 0.4577], ["N", 0.3333, 1.0, 0.4577], ["N", 0.1667, 0.1667, 0.4577], ["N", 0.3333, 0.5, 0.4577], ["N", 0.5, 0.8333, 0.4577], ["N", 0.5, 0.3333, 0.4577], ["N", 0.6667, 0.6667, 0.4577], ["N", 0.8333, 1.0, 0.4577], ["N", 0.6667, 0.1667, 0.4577], ["N", 0.8333, 0.5, 0.4577], ["N", 0.0, 0.8333, 0.4577], ["N", 1.0, 0.3333, 0.4577], ["Ga", 0.1667, 0.6667, 0.4174], ["Ga", 0.3333, 1.0, 0.4174], ["Ga", 0.1667, 0.1667, 0.4174], ["Ga", 0.3333, 0.5, 0.4174], ["Ga", 0.5, 0.8333, 0.4174], ["Ga", 0.5, 0.3333, 0.4174], ["Ga", 0.6667, 0.6667, 0.4174], ["Ga", 0.8333, 1.0, 0.4174], ["Ga", 0.6667, 0.1667, 0.4174], ["Ga", 0.8333, 0.5, 0.4174], ["Ga", 0.0, 0.8333, 0.4174], ["Ga", 1.0, 0.3333, 0.4174], ["N", 0.0, 0.5, 0.4042], ["N", 0.1667, 0.8333, 0.4042], ["N", 0.0, 0.0, 0.4042], ["N", 0.1667, 0.3333, 0.4042], ["N", 0.3333, 0.6667, 0.4042], ["N", 0.3333, 0.1667, 0.4042], ["N", 0.5, 0.5, 0.4042], ["N", 0.6667, 0.8333, 0.4042], ["N", 0.5, 0.0, 0.4042], ["N", 0.6667, 0.3333, 0.4042], ["N", 0.8333, 0.6667, 0.4042], ["N", 0.8333, 0.1667, 0.4042], ["Ga", 0.0, 0.5, 0.3639], ["Ga", 0.1667, 0.8333, 0.3639], ["Ga", 0.0, 0.0, 0.3639], ["Ga", 0.1667, 0.3333, 0.3639], ["Ga", 0.3333, 0.6667, 0.3639], ["Ga", 0.3333, 0.1667, 0.3639], ["Ga", 0.5, 0.5, 0.3639], ["Ga", 0.6667, 0.8333, 0.3639], ["Ga", 0.5, 0.0, 0.3639], ["Ga", 0.6667, 0.3333, 0.3639], ["Ga", 0.8333, 0.6667, 0.3639], ["Ga", 0.8333, 0.1667, 0.3639], ["N", 0.1667, 0.6667, 0.3507], ["N", 0.3333, 1.0, 0.3507], ["N", 0.1667, 0.1667, 0.3507], ["N", 0.3333, 0.5, 0.3507], ["N", 0.5, 0.8333, 0.3507], ["N", 0.5, 0.3333, 0.3507], ["N", 0.6667, 0.6667, 0.3507], ["N", 0.8333, 1.0, 0.3507], ["N", 0.6667, 0.1667, 0.3507], ["N", 0.8333, 0.5, 0.3507], ["N", 0.0, 0.8333, 0.3507], ["N", 1.0, 0.3333, 0.3507], ["H", 0.3333, 1.0, 0.3297], ["H", 0.1667, 0.1667, 0.3297], ["H", 0.3333, 0.5, 0.3297], ["H", 0.5, 0.8333, 0.3297], ["H", 0.6667, 0.6667, 0.3297], ["H", 0.6667, 0.1667, 0.3297], ["H", 0.8333, 0.5, 0.3297], ["H", 0.0, 0.8333, 0.3297], ["H", 1.0, 0.3333, 0.3297], ["Ga", 0.995, 0.4948, 0.9986], ["Ga", 0.1653, 0.8363, 0.0002], ["Ga", 0.9972, 0.9983, 0.0001], ["Ga", 0.1819, 0.3397, 0.9967], ["Ga", 0.3332, 0.6675, 0.003], ["Ga", 0.3313, 0.1701, 0.9994], ["Ga", 0.4908, 0.4912, 0.9979], ["Ga", 0.6683, 0.8357, 0.0069], ["Ga", 0.5037, 0.0061, 0.001], ["Ga", 0.6724, 0.3559, 0.0006], ["Ga", 0.8316, 0.6567, 0.9964], ["Ga", 0.838, 0.1754, 0.0013], ["N", 0.1643, 0.6674, 0.0121], ["N", 0.335, 0.0032, 0.0127], ["N", 0.165, 0.1664, 0.0126], ["N", 0.3352, 0.5071, 0.0156], ["N", 0.5017, 0.8389, 0.0138], ["N", 0.4961, 0.3316, 0.0139], ["N", 0.6644, 0.6652, 0.0107], ["N", 0.8325, 0.0043, 0.0146], ["N", 0.6707, 0.1787, 0.0116], ["N", 0.8425, 0.5069, 0.0158], ["N", 0.9953, 0.8323, 0.0124], ["N", 0.0099, 0.3359, 0.0123], ["Ga", 0.1645, 0.6657, 0.0529], ["Ga", 0.3329, 0.001, 0.0532], ["Ga", 0.1669, 0.1677, 0.0528], ["Ga", 0.3329, 0.4995, 0.0542], ["Ga", 0.4988, 0.8337, 0.0546], ["Ga", 0.4991, 0.3328, 0.0535], ["Ga", 0.6664, 0.6633, 0.053], ["Ga", 0.8352, 0.0022, 0.0546], ["Ga", 0.6678, 0.1696, 0.053], ["Ga", 0.8352, 0.5014, 0.0542], ["Ga", 0.9985, 0.8325, 0.0527], ["Ga", 0.0035, 0.3354, 0.0526], ["N", 0.0, 0.5, 0.0667], ["N", 0.1667, 0.8333, 0.0667], ["N", 0.0, 0.0, 0.0667], ["N", 0.1667, 0.3333, 0.0667], ["N", 0.3333, 0.6667, 0.0667], ["N", 0.3333, 0.1667, 0.0667], ["N", 0.5, 0.5, 0.0667], ["N", 0.6667, 0.8333, 0.0667], ["N", 0.5, 0.0, 0.0667], ["N", 0.6667, 0.3333, 0.0667], ["N", 0.8333, 0.6667, 0.0667], ["N", 0.8333, 0.1667, 0.0667], ["Ga", 0.0, 0.5, 0.107], ["Ga", 0.1667, 0.8333, 0.107], ["Ga", 0.0, 0.0, 0.107], ["Ga", 0.1667, 0.3333, 0.107], ["Ga", 0.3333, 0.6667, 0.107], ["Ga", 0.3333, 0.1667, 0.107], ["Ga", 0.5, 0.5, 0.107], ["Ga", 0.6667, 0.8333, 0.107], ["Ga", 0.5, 0.0, 0.107], ["Ga", 0.6667, 0.3333, 0.107], ["Ga", 0.8333, 0.6667, 0.107], ["Ga", 0.8333, 0.1667, 0.107], ["N", 0.1667, 0.6667, 0.1202], ["N", 0.3333, 1.0, 0.1202], ["N", 0.1667, 0.1667, 0.1202], ["N", 0.3333, 0.5, 0.1202], ["N", 0.5, 0.8333, 0.1202], ["N", 0.5, 0.3333, 0.1202], ["N", 0.6667, 0.6667, 0.1202], ["N", 0.8333, 1.0, 0.1202], ["N", 0.6667, 0.1667, 0.1202], ["N", 0.8333, 0.5, 0.1202], ["N", 0.0, 0.8333, 0.1202], ["N", 1.0, 0.3333, 0.1202], ["Ga", 0.1667, 0.6667, 0.1605], ["Ga", 0.3333, 1.0, 0.1605], ["Ga", 0.1667, 0.1667, 0.1605], ["Ga", 0.3333, 0.5, 0.1605], ["Ga", 0.5, 0.8333, 0.1605], ["Ga", 0.5, 0.3333, 0.1605], ["Ga", 0.6667, 0.6667, 0.1605], ["Ga", 0.8333, 1.0, 0.1605], ["Ga", 0.6667, 0.1667, 0.1605], ["Ga", 0.8333, 0.5, 0.1605], ["Ga", 0.0, 0.8333, 0.1605], ["Ga", 1.0, 0.3333, 0.1605], ["N", 0.0, 0.5, 0.1737], ["N", 0.1667, 0.8333, 0.1737], ["N", 0.0, 0.0, 0.1737], ["N", 0.1667, 0.3333, 0.1737], ["N", 0.3333, 0.6667, 0.1737], ["N", 0.3333, 0.1667, 0.1737], ["N", 0.5, 0.5, 0.1737], ["N", 0.6667, 0.8333, 0.1737], ["N", 0.5, 0.0, 0.1737], ["N", 0.6667, 0.3333, 0.1737], ["N", 0.8333, 0.6667, 0.1737], ["N", 0.8333, 0.1667, 0.1737], ["Ga", 0.0, 0.5, 0.214], ["Ga", 0.1667, 0.8333, 0.214], ["Ga", 0.0, 0.0, 0.214], ["Ga", 0.1667, 0.3333, 0.214], ["Ga", 0.3333, 0.6667, 0.214], ["Ga", 0.3333, 0.1667, 0.214], ["Ga", 0.5, 0.5, 0.214], ["Ga", 0.6667, 0.8333, 0.214], ["Ga", 0.5, 0.0, 0.214], ["Ga", 0.6667, 0.3333, 0.214], ["Ga", 0.8333, 0.6667, 0.214], ["Ga", 0.8333, 0.1667, 0.214], ["N", 0.1667, 0.6667, 0.2272], ["N", 0.3333, 1.0, 0.2272], ["N", 0.1667, 0.1667, 0.2272], ["N", 0.3333, 0.5, 0.2272], ["N", 0.5, 0.8333, 0.2272], ["N", 0.5, 0.3333, 0.2272], ["N", 0.6667, 0.6667, 0.2272], ["N", 0.8333, 1.0, 0.2272], ["N", 0.6667, 0.1667, 0.2272], ["N", 0.8333, 0.5, 0.2272], ["N", 0.0, 0.8333, 0.2272], ["N", 1.0, 0.3333, 0.2272], ["H", 0.3333, 1.0, 0.2482], ["H", 0.1667, 0.1667, 0.2482], ["H", 0.3333, 0.5, 0.2482], ["H", 0.5, 0.8333, 0.2482], ["H", 0.6667, 0.6667, 0.2482], ["H", 0.6667, 0.1667, 0.2482], ["H", 0.8333, 0.5, 0.2482], ["H", 0.0, 0.8333, 0.2482], ["H", 1.0, 0.3333, 0.2482], ["O", 0.866, 0.3907, 0.6068], ["B", 0.2276, 0.3381, 0.7097], ["Ga", 0.4083, 0.0757, 0.945], ["B", 0.8507, 0.9231, 0.6739], ["O", 0.7103, 0.7456, 0.7957], ["O", 0.132, 0.8088, 0.7383], ["O", 0.1833, 0.8557, 0.9624], ["O", 0.5062, 0.595, 0.8212], ["B", 0.2856, 0.6863, 0.8566], ["B", 0.8854, 0.3445, 0.6317], ["O", 0.1943, 0.0451, 0.7033], ["O", 0.9315, 0.3091, 0.8085], ["O", 0.3546, 0.1009, 0.756], ["O", 0.2012, 0.4502, 0.7087], ["Ga", 0.4015, 0.8298, 0.8034], ["B", 0.1694, 0.4342, 0.6279], ["O", 0.5274, 0.3362, 0.8205], ["O", 0.8839, 0.8259, 0.6556], ["O", 0.5258, 0.9843, 0.8278], ["O", 0.3152, 0.6901, 0.8302], ["O", 0.4631, 0.7788, 0.6546], ["O", 0.606, 0.228, 0.9392], ["O", 0.7716, 0.8841, 0.7408], ["O", 0.2816, 0.8084, 0.8674], ["Ga", 0.6051, 0.7501, 0.6512], ["O", 0.0728, 0.0609, 0.7534], ["B", 0.9631, 0.1274, 0.9589], ["O", 0.7509, 0.5462, 0.8292], ["O", 0.3709, 0.7861, 0.9204], ["B", 0.0669, 0.7694, 0.9468], ["O", 0.5903, 0.1623, 0.7643], ["O", 0.5055, 0.2681, 0.8999], ["B", 0.1079, 0.0892, 0.6889], ["O", 0.7349, 0.3258, 0.8245], ["Ga", 0.3051, 0.7461, 0.6381], ["O", 0.16, 0.0958, 0.6604], ["B", 0.4511, 0.0652, 0.7627], ["O", 0.2722, 0.9083, 0.8147], ["O", 0.4194, 0.7922, 0.7189], ["O", 0.9263, 0.4404, 0.9639], ["O", 0.8374, 0.138, 0.9626], ["Ga", 0.7225, 0.7064, 0.7584], ["O", 0.606, 0.4646, 0.7631], ["O", 0.2751, 0.343, 0.8449], ["O", 0.5108, 0.9989, 0.9625], ["O", 0.4998, 0.5226, 0.6146], ["B", 0.6666, 0.407, 0.8248], ["Ga", 0.6443, 0.2837, 0.6659], ["O", 0.3149, 0.3589, 0.782], ["O", 0.9888, 0.9564, 0.6144], ["O", 0.734, 0.4449, 0.9149], ["Ga", 0.8263, 0.5082, 0.9468], ["O", 0.6998, 0.865, 0.619], ["O", 0.5112, 0.765, 0.789], ["O", 0.0903, 0.2495, 0.9585], ["O", 0.1247, 0.5784, 0.7484], ["B", 0.4689, 0.2198, 0.6272], ["Ga", 0.2444, 0.8301, 0.9026], ["B", 0.6513, 0.0648, 0.8843], ["O", 0.875, 0.6922, 0.769], ["O", 0.025, 0.3948, 0.6403], ["O", 0.2069, 0.8521, 0.6557], ["O", 0.456, 0.1598, 0.6553], ["Ga", 0.293, 0.0231, 0.6746], ["Ga", 0.9918, 0.6202, 0.7638], ["O", 0.3351, 0.0195, 0.9114], ["Ga", 0.2707, 0.7686, 0.7443], ["B", 0.8164, 0.3991, 0.7053], ["B", 0.5696, 0.4933, 0.6335], ["B", 0.8405, 0.3583, 0.8064], ["B", 0.9204, 0.8325, 0.6275], ["O", 0.8436, 0.153, 0.716], ["O", 0.2376, 0.4187, 0.6526], ["O", 0.1519, 0.3174, 0.6109], ["B", 0.7954, 0.0058, 0.629], ["O", 0.0774, 0.7407, 0.9202], ["O", 0.0004, 0.1384, 0.8047], ["O", 0.3376, 0.3436, 0.7222], ["O", 0.1248, 0.2224, 0.6966], ["O", 0.9939, 0.6901, 0.6807], ["O", 0.6957, 0.2375, 0.701], ["B", 0.4367, 0.1291, 0.8883], ["O", 0.6875, 0.4864, 0.973], ["O", 0.2586, 0.5848, 0.8759], ["O", 0.5358, 0.078, 0.8826], ["O", 0.3198, 0.8446, 0.6054], ["O", 0.0272, 0.2607, 0.7515], ["O", 0.273, 0.3612, 0.9085], ["B", 0.6675, 0.0395, 0.834], ["B", 0.7213, 0.1289, 0.7073], ["B", 0.1314, 0.8101, 0.8091], ["O", 0.3398, 0.2086, 0.6168], ["O", 0.9528, 0.0023, 0.9633], ["O", 0.5559, 0.6355, 0.7376], ["B", 0.4671, 0.922, 0.7062], ["O", 0.7516, 0.4569, 0.6844], ["O", 0.1221, 0.71, 0.7914], ["Ga", 0.6837, 0.3535, 0.7609], ["O", 0.3236, 0.165, 0.9604], ["Ga", 0.8203, 0.6347, 0.6682], ["O", 0.7074, 0.8154, 0.6847], ["O", 0.6135, 0.9888, 0.7048], ["Ga", 0.8447, 0.6983, 0.8085], ["O", 0.7112, 0.0511, 0.8609], ["O", 0.1729, 0.6396, 0.6671], ["O", 0.4071, 0.9175, 0.767], ["O", 0.3525, 0.6636, 0.9648], ["O", 0.7134, 0.0617, 0.9087], ["O", 0.9334, 0.6976, 0.9591], ["O", 0.8748, 0.6998, 0.6169], ["O", 0.9562, 0.988, 0.6947], ["O", 0.7813, 0.2709, 0.6491], ["Ga", 0.9278, 0.0626, 0.7326], ["Ga", 0.1269, 0.2209, 0.7774], ["Ga", 0.4085, 0.406, 0.8187], ["O", 0.9539, 0.4174, 0.6991], ["Ga", 0.2711, 0.2952, 0.9412], ["O", 0.5323, 0.174, 0.6071], ["B", 0.5677, 0.6993, 0.8032], ["O", 0.5809, 0.3745, 0.6341], ["O", 0.3901, 0.9767, 0.6997], ["O", 0.8184, 0.4371, 0.7327], ["B", 0.9007, 0.1716, 0.8097], ["Ga", 0.0392, 0.4053, 0.7325], ["O", 0.6369, 0.5928, 0.654], ["O", 0.762, 0.069, 0.8138], ["Ga", 0.2162, 0.2446, 0.6385], ["O", 0.8311, 0.1179, 0.6133], ["B", 0.1166, 0.7274, 0.6694], ["B", 0.6182, 0.3191, 0.9165], ["Ga", 0.3736, 0.9852, 0.8459], ["Ga", 0.682, 0.1088, 0.9414], ["Ga", 0.2753, 0.4293, 0.8747], ["B", 0.3597, 0.7261, 0.9428], ["O", 0.2355, 0.5726, 0.6152], ["O", 0.8385, 0.0185, 0.6556], ["O", 0.8503, 0.4384, 0.7832], ["O", 0.3524, 0.1073, 0.8656], ["Ga", 0.1844, 0.9935, 0.7404], ["O", 0.3504, 0.4084, 0.971], ["Ga", 0.4407, 0.4407, 0.7515], ["Ga", 0.1061, 0.4512, 0.6764], ["Ga", 0.6104, 0.807, 0.7194], ["O", 0.0224, 0.8179, 0.8199]]}, "definitions": "The barrier for holes is the channel's valence edge less the insulator's, and that for electrons is the insulator's conduction edge less the channel's. By our own rule, the glass's valence edge passes over one filled level for every 20 anions, which in oxides usually puts it 0.2 to 0.7 eV under the highest, and with nitrogen can put it further. Its conduction edge passes over up to as many empty levels that are spread over fewer than ten atoms.", "run_times": ["r²SCAN and HSE06 on the channel's crystal (4 atoms): 11 s on 16 vCPUs (Intel Xeon).", "melt, quench and vibrations of the glass with PET-MAD, 6 runs (125 atoms): 2,624 to 2,868 s each on 4 vCPUs (AMD EPYC).", "r²SCAN relaxation of the glass in the DFT code, 6 runs (125 atoms): 252 to 735 s each on 16 vCPUs (AMD EPYC).", "levels of the glass in the DFT code, once with HSE06 and twice with dielectric-dependent PBE0, 6 runs (125 atoms): 274 to 539 s each on 16 vCPUs (AMD EPYC, Intel Xeon).", "melt and quench of the insulator on the channel with PET-MAD, 10 runs (312 atoms): 1,412 to 2,368 s each on 16 vCPUs (AMD EPYC).", "r²SCAN relaxation of the stack in the DFT code, 10 runs (402 atoms): 424 to 1,030 s each on 16 vCPUs (Intel Xeon)."]}